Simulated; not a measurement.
{"property": "XPS core-level shifts at a defect", "host": "4H-SiC", "formula": "SiC", "space_group": "P6_3mc", "defect": "As on a site of Si next to a vacancy of Si", "symbol": "As_Si–v_Si(-3)", "charge": -3, "series": ["Core-level shifts of As in 4H-SiC", "Core-level shifts of the host's atoms around a guest on a site of Si next to a vacancy of Si in 4H-SiC"], "method": "Every value is calculated by DFT, and not measured, in the plane-wave PAW program VASP 6.6.1. The cell has 160 sites, on a lattice from r²SCAN in our DFT code, with one mean-value k-point, a cutoff of 410 eV and the PAW files As_GW, C and Si_GW. The start is the lowest state of this charge in an earlier search of many sites, shapes and spins, in r²SCAN and HSE06. Its relaxation is in the meta-GGA r²SCAN, as a closed shell. That state's bonds, charges and core levels are used to choose at most three atoms, within 5.5 Å of the defect. On that structure, r²SCAN, the screened hybrid HSE06 and the GGA PBEsol give each one's binding energy as the difference of two total energies (ΔSCF), without and with a whole core hole. Its electron leaves the cell, the valence electrons relax, and the atoms and the other core electrons are held. The hole has no spin, and there is no spin–orbit coupling. Such an energy holds a constant of the PAW file, so only its shift is given, from a reference in the same supercell. Our own code aligns each cell with the perfect one by its far atoms' core levels, and takes out the potential of a charged defect's images, as Kumagai and Oba's point charges (Phys. Rev. B 89, 195205) in the crystal's calculated static permittivity. Bader charges are from critic2, with the smooth valence density summed in the whole density's basins, so they can differ from all-electron ones. The warm-ups start from neutral atoms' density, which in a charged cell draws a harmless warning from VASP's mixer (BRMIX).", "definitions": "A positive shift is to a higher binding energy. It's that between two peaks of one sample, with one Fermi level, in the limit of few defects. A defect that moves the Fermi level also moves all the peaks together, which isn't counted. A charged defect's own potential is counted, with no screening by free carriers or by a nearby defect of the other sign. The initial-state part is from the Kohn–Sham core level in the ground state, and the screening part is the rest, which is negative where the electrons screen the hole better than at the reference. The final state is the one that an SCF with a closed shell reached, and there are no satellites, widths or intensities. Few atoms lie beside a dilute defect, so a shift doesn't show that its peak could be seen. A small v is a vacancy.", "lab_check": "This method missed its lab check, whose mark was a mean miss of 25%. On 36 shifts of a host's atom with one or two known bonds changed, r²SCAN's mean miss was 0.63 eV, or 56% of the measured shifts' mean size (59% in HSE06 and 52% in PBEsol). Of the 34 that were measured at 0.3 eV or more, it gave 33 the right sign and 1 almost no shift, but it gave the smaller shift of Si–H in silicon the wrong sign. All are lines of O, C, Si, Ge or As, so no metal's line was checked, and none was measured at a lone defect in a bulk crystal. They are of the same bond at a surface, at an interface or in a film, where its strain, screening and charge differ. Our shift was too large in 13 of the 14 where our defect was charged (mostly O–H), and too small in 15 of the 22 where it was neutral. On 6 shifts between two forms of a guest, mostly in heavily doped or implanted samples, r²SCAN's mean miss was 2.55 eV (89%), with every sign right. Most of that miss is from two shifts in SiO₂ between forms of opposite charge, which it made about 2.5 times too large.", "known_error": "In our tests in r²SCAN, a cell about twice as large moved 35 shifts at 16 charged defects by a mean 0.02 eV (1.5% of their mean size) and at most 0.08, and 12 shifts at 6 neutral ones by a mean 0.04 eV (6%) and at most 0.15, at a deep defect in silicon. A cutoff of 600 eV with harder PAW files for the light elements moved 20 shifts by a mean 0.01 eV (0.7%). Like atoms' core levels in the perfect cells differ by up to 0.04 eV, and mostly by under 0.01, so a shift of under 0.1 eV means little. Searching 61 defects again, with three times the random moves, found a lower state at 7 of their 183 stable charges (4%).", "notes": ["This PAW file for As freezes the shallow 3d shell that holds the hole, which can put its shifts off, above all beside O or F. "], "lines": [{"line": "As 3d", "atom": "As1", "which": "the defect's own As", "neighbours_in_r²SCAN": "4 C at 1.82 to 1.96 Å", "Bader_charge_in_r²SCAN_e": 1.32, "against": "the line of As_Si(+1) in the same crystal", "shift_eV": {"r²SCAN": -1.96, "HSE06": -1.96, "PBEsol": -1.91}, "agreement_between_methods": "The three methods agree on the sign. They span 0.05 eV, or 3% of their mean size.", "parts_in_r²SCAN_eV": {"initial_state": -1.9, "screening": -0.06}, "alignment_and_images_included_in_r²SCAN_eV": -1.44, "reference_sites_in_r²SCAN": [{"neighbours": "4 C at 1.92 Å", "Bader_charge_e": 1.34}]}, {"line": "C 1s", "atom": "C2", "which": "the C whose bonds the defect changes most, or one of several such, which is on or near a site of its own, 1.8 Å from the nearest part of the defect", "neighbours_in_r²SCAN": "2 Si at 1.79 Å and 1 As at 1.82 Å", "Bader_charge_in_r²SCAN_e": -2.07, "against": "the line of C on the same kind of site in the perfect crystal", "shift_eV": {"r²SCAN": -2.08, "HSE06": -2.12, "PBEsol": -1.98}, "shift_from_the_mean_line_of_all_its_sites_eV": {"r²SCAN": -2.1, "HSE06": -2.14, "PBEsol": -2.0}, "agreement_between_methods": "The three methods agree on the sign. They span 0.14 eV, or 7% of their mean size.", "parts_in_r²SCAN_eV": {"initial_state": -1.85, "screening": -0.23}, "alignment_and_images_included_in_r²SCAN_eV": -1.1, "reference_sites_in_r²SCAN": [{"is_this_atom's": true, "share": 0.5, "neighbours": "4 Si at 1.88 to 1.90 Å", "Bader_charge_e": -2.73, "shift_from_the_mean_eV": -0.03}, {"share": 0.5, "neighbours": "4 Si at 1.89 Å", "Bader_charge_e": -2.73, "shift_from_the_mean_eV": 0.03}]}, {"line": "C 1s", "atom": "C7", "which": "of the C at and around the defect, the one with the largest initial-state shift, which is on or near a site of its own, 2.1 Å from the nearest part of the defect", "neighbours_in_r²SCAN": "3 Si at 1.77 Å", "Bader_charge_in_r²SCAN_e": -2.65, "against": "the line of C on the same kind of site in the perfect crystal", "shift_eV": {"r²SCAN": -3.03, "HSE06": -3.08, "PBEsol": -2.88}, "shift_from_the_mean_line_of_all_its_sites_eV": {"r²SCAN": -3.06, "HSE06": -3.1, "PBEsol": -2.9}, "agreement_between_methods": "The three methods agree on the sign. They span 0.20 eV, or 7% of their mean size.", "parts_in_r²SCAN_eV": {"initial_state": -2.88, "screening": -0.15}, "alignment_and_images_included_in_r²SCAN_eV": -1.07, "reference_sites_in_r²SCAN": [{"is_this_atom's": true, "share": 0.5, "neighbours": "4 Si at 1.88 to 1.90 Å", "Bader_charge_e": -2.73, "shift_from_the_mean_eV": -0.03}, {"share": 0.5, "neighbours": "4 Si at 1.89 Å", "Bader_charge_e": -2.73, "shift_from_the_mean_eV": 0.03}]}], "structure_in_r²SCAN": {"shape": "One As lies on a 4-fold site of Si, with 4 C at 1.82 to 1.96 Å. A 4-fold site of Si is empty, 3.03 Å from the As. The empty site of Si is of kind 1 of 2, which has 4 C at 1.88 to 1.89 Å in the perfect crystal. The site of Si that holds As is of kind 2 of 2, which has 4 C at 1.89 to 1.90 Å in the perfect crystal.", "largest_force_eV_per_Å": 0.02, "triplet_above_the_closed_shell_at_this_structure_and_k_point_eV": 1.45, "nearest_and_most_shifted_atoms": {"columns": "atom, x, y and z (Å from the defect's middle), Bader charge (e), and initial-state shift (eV; As 3d, C 1s and Si 2p) from its own site in the perfect crystal, or for one of the defect's own atoms from its reference", "rows": ["As1 0.767 0.442 -1.226 +1.32 -1.90", "C2 0.941 0.542 0.578 -2.07 -1.85", "C3 -0.806 -0.465 -1.946 -2.27 -0.63", "C4 2.340 -0.468 -1.951 -2.31 -0.25", "C5 0.765 2.261 -1.950 -2.31 -0.25", "C6 -0.764 -0.440 3.302 -2.63 -2.71", "C7 -2.468 0.536 0.526 -2.65 -2.88", "C8 -0.767 -2.407 0.526 -2.64 -2.87", "Si9 0.767 2.203 1.224 +2.76 -1.33", "Si10 2.293 -0.438 1.225 +2.76 -1.33", "Si11 -2.306 2.165 1.207 +2.75 -1.54", "Si12 0.725 -3.080 1.208 +2.75 -1.54", "Si13 -3.799 -0.421 1.204 +2.75 -1.52", "Si14 -2.262 -3.080 1.204 +2.75 -1.53", "Si15 -2.264 -1.306 3.720 +2.74 -1.45", "Si16 -0.769 1.287 3.727 +2.74 -1.46", "Si17 -2.336 0.453 -1.234 +2.73 -1.55", "Si18 -0.775 -2.250 -1.234 +2.73 -1.55"]}, "references": {"As_Si(+1)": "One As lies on a 4-fold site of Si, with 4 C at 1.92 Å. The site of Si that holds As is of kind 1 of 2, which has 4 C at 1.88 to 1.89 Å in the perfect crystal."}, "primitive_cell_Å": ["3.0779 0.0000 0.0000", "-1.5390 2.6655 0.0000", "0.0000 0.0000 10.0772"], "supercell_matrix": [[0, 4, 0], [2, -1, -1], [-5, -2, 0]], "nearest_image_Å": 12.3}, "run_times": ["r²SCAN relaxation in VASP, with core levels and a triplet's single point, 2 runs (159 to 160 atoms): 716 to 1,045 s each on 16 vCPUs (AMD EPYC, Intel Xeon).", "r²SCAN relaxation of the perfect cell in VASP, with core levels and Bader charges (160 atoms): 369 s on 16 vCPUs (AMD EPYC).", "r²SCAN single point in VASP, and its Bader charges in critic2, 3 runs (159 to 160 atoms): 228 to 277 s each on 16 vCPUs (AMD EPYC).", "r²SCAN single points without a core hole and with each, in VASP, from a semilocal warm-up, 3 runs (159 to 160 atoms): 410 to 752 s each on 16 vCPUs (AMD EPYC).", "HSE06 single point without a core hole, in VASP, from a semilocal warm-up, 3 runs (159 to 160 atoms): 331 to 651 s each on 16 vCPUs (AMD EPYC, Intel Xeon).", "HSE06 single point with a core hole, in VASP, from a semilocal warm-up, 6 runs (159 to 160 atoms): 449 to 755 s each on 16 vCPUs (AMD EPYC, Intel Xeon).", "PBEsol single points without a core hole and with each, in VASP, from a semilocal warm-up, 3 runs (159 to 160 atoms): 235 to 450 s each on 16 vCPUs (AMD EPYC, Intel Xeon).", "PBEsol single point without a core hole, in VASP, from a semilocal warm-up (160 atoms): 72 s on 16 vCPUs (AMD EPYC)."]}